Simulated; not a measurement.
{"formula": "Rb2NbBr5Cl", "space_group": "I4mm", "property": "altermagnetism and spin splitting", "method": {"name": "r²SCAN+rVV10", "program": "dft", "known_error": "Its classing of a given order agreed with a second analysis for all 137 antiferromagnets in our tests, so it is as sure as the calculated order and structure."}, "notes": ["In the calculated order, spins are opposed in half of the Nb–Nb pairs at 7.28 Å and in all at 7.61 Å. The real crystal's pattern can be another.", "The remaining notes are on the crystal's structure and ground state.", "Without a U, the gap in r²SCAN+rVV10 of a compound with moments on an open d shell can be several times too narrow.", "r²SCAN+rVV10 can choose the wrong magnetic order, or give one to a crystal that really has none."], "structure": {"cell": {"a": 7.609, "c": 9.794}, "sites": [["Rb", "4b", 0, 0.5, 0], ["Nb", "2a", 0, 0, 0.2476], ["Br", "2a", 0, 0, 0.506], ["Br", "8c", 0.2421, 0.2421, 0.2504], ["Cl", "2a", 0, 0, 0.0059]], "relaxed_in": "r²SCAN+rVV10", "starting_structure": "a calculated one from the Alexandria database"}, "values": {"is_altermagnet": false, "largest_spin_moment_within_a_sphere_μB": 0.61}, "ground_state": {"method": "r²SCAN+rVV10", "program": "dft", "energy_above_hull_meV_per_atom": 0, "magnetic_order": "antiferromagnetic"}, "notes_on_the_results": {"notes": ["It isn't an altermagnet, since a translation takes one spin's atoms to the other's, which makes the two spins' bands the same at every k-point. None of the orders that were searched is one."]}}